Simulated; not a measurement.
{"material": "Mg(0001) on HfC(110) (rock salt structure)", "family": "metal films on conducting carbides and nitrides", "design": {"metal": "Mg(0001)", "substrate": "HfC(110)"}, "interface": "Mg(0001) on HfC(110) (rock salt structure)", "metal_structure": "hcp", "model": "A clean film on a clean face, at 0 K. It is strained to a common cell with at least six of its atoms to a layer, and never to a smaller one or a multiple of that, even where the two lattices match, so it usually meets the face at many different sites. The work of adhesion is the work to part them, or twice the metal's surface energy if that is less. The contact angle follows from it by the Young–Dupré equation.", "method": "r²SCAN+rVV10 with PAW, in the DFT code. The learned potential PET-MAD searched for the face's reconstruction and the film's placing, and DFT relaxed the lowest that it found, with the ceramic's lower half held and the film's outer layers rigid. There is no dipole correction. The film was laid on two reconstructions. The first is from a search of the face's smallest cell, and the second is the lowest that fits this cell from further searches, of larger cells too. The work is counted from the more stable interface, which is the first, to the lower of the two bare slabs and of the two free films. The structures, the distances and the work before the sides relax are that interface's. The ceramic's surface energy is that of the lowest reconstruction that PET-MAD found in short searches of the face's smallest cell and of larger ones, by r²SCAN+rVV10, with its own PAW datasets and a smooth cutoff centred on 390 eV. It was relaxed on the slab's top, and the underside's share was taken off, so that the value is for a slab with it on both faces. A longer search might lower it. Each material's crystal, the ceramic's surface energy and the metal's were calculated once beforehand, and aren't among this design's timed runs. The crystals are from the DFT code, and a surface energy whose method isn't given above is from the DFT code.", "check_against_measurements": {"summary": "The work of adhesion was compared with published wetting, mostly read at second hand (Samsonov 1980, Xiao 1996, Nicholas 1998, Frage 2002, and others). Nearly all is of liquid drops, whose works were divided by 0.78, the median ratio of the liquids' measured tensions to the calculated surface energies. Only six pairs on these crystals were scored, too few for a verdict. Changes between Ag, Cu, Co and Ni on TiN were 0.89 J/m² off, against 1.68 for predicting none. The one change of substrate was 2.7 J/m² off, against a single doubtful angle for Co on ZrN, so the least change is supported only for a change of metal. On TiN and TiC, Ag, Cu, Co and Sn came out 0.5 to 1.2 J/m² too high. Pairs that reacted in the laboratory or were disputed were left out, though some are allowed here, such as Co on TiC. The angle was not scored, and the height is unchecked. Those six are all on the rock salt structure. Two that were found later, Cu on Mo₂C and Ag on Ti₂SnC, were missed by 0.1 and 0.2 J/m². The second was calculated to wet fully, so its value is just twice silver's surface energy. The other structures are unchecked, as are films of Sb, Bi and compounds.", "properties": {"work of adhesion": {"bar": "missed, with an error in a change of 1.30 J/m² where at most 0.45 was allowed, on 4 independent changes where 8 were needed", "least_change_taken_as_resolved": "1.5 J/m²"}}}, "caution": "Some of these results are doubtful; see the notes after them.", "work_of_adhesion_J_per_m2": 1.33, "work_to_part_J_per_m2": 2.83, "work_to_part_before_sides_relax_J_per_m2": 3.79, "work_to_part_by_PET_MAD_J_per_m2": null, "given_back_as_sides_relax_J_per_m2": null, "contact_angle_degrees": 0, "metal_surface_energy_J_per_m2": 0.66, "ceramic_surface_energy_mean_of_both_faces_J_per_m2": 3.9, "first_layer_above_highest_ceramic_atom_angstrom": 2.09, "first_layer_to_nearest_ceramic_atom": {"Mg–C": {"least_angstrom": 2.19, "mean_angstrom": 2.83, "film_atoms": 10, "film_atoms_near_the_least": 6, "near_means_within_angstrom": 0.35}, "Mg–Hf": {"least_angstrom": 3.09, "mean_angstrom": 3.15, "film_atoms": 10, "film_atoms_near_the_least": 10, "near_means_within_angstrom": 0.35}}, "in_the_top_angstrom_of_a_cell_of_the_bare_face": "1 C and 1 Hf, for the reconstruction under the film", "area_angstrom2": 91.0, "film_principal_strains": [0.0283, 0.0076], "angle_as_laid_between_film_shortest_in_plane_bond_and_face_shortest_repeat_degrees": 25.2, "k_mesh": [5, 2, 1], "structure_relaxed_by_PET_MAD": {"cell_angstrom": [[3.274, 4.63, 0.0], [-13.096, 9.26, 0.0], [0.0, 0.0, 27.806]], "elements": ["C", "C", "C", "C", "C", "C", "Hf", "Hf", "Hf", "Hf", "Hf", "Hf", "C", "C", "C", "C", "C", "C", "Hf", "Hf", "Hf", "Hf", "Hf", "Hf", "C", "C", "C", "C", "C", "C", "Hf", "Hf", "Hf", "Hf", "Hf", "Hf", "C", "C", "C", "C", "C", "C", "Hf", "Hf", "Hf", "Hf", "Hf", "Hf", "C", "C", "C", "C", "C", "C", "Hf", "Hf", "Hf", "Hf", "Hf", "Hf", "Mg", "Mg", "Mg", "Mg", "Mg", "Mg", "Mg", "Mg", "Mg", "Mg", "Mg", "Mg", "Mg", "Mg", "Mg", "Mg", "Mg", "Mg", "Mg", "Mg", "Mg", "Mg", "Mg", "Mg", "Mg", "Mg", "Mg", "Mg", "Mg", "Mg", "Mg", "Mg", "Mg", "Mg", "Mg", "Mg", "Mg", "Mg", "Mg", "Mg"], "positions_angstrom": [[-9.822, 11.575, 5.5], [-6.548, 6.945, 5.5], [-6.548, 11.575, 5.5], [-3.274, 6.945, 5.5], [0.0, 2.315, 5.5], [0.0, 6.945, 5.5], [-9.822, 9.261, 5.58], [-6.548, 4.631, 5.58], [-6.548, 9.261, 5.58], [-3.274, 4.631, 5.58], [-0.0, 0.001, 5.58], [-0.0, 4.631, 5.58], [-8.186, 9.261, 7.022], [-4.912, 4.631, 7.022], [-4.912, 9.261, 7.022], [-1.638, 4.631, 7.022], [-11.46, 9.261, 7.022], [1.637, 4.631, 7.022], [-8.185, 11.576, 7.056], [-4.911, 6.946, 7.056], [-8.185, 6.946, 7.056], [-1.637, 6.946, 7.056], [1.637, 2.316, 7.056], [-1.637, 2.316, 7.056], [-9.822, 11.576, 8.716], [-6.548, 6.945, 8.716], [-9.822, 6.945, 8.716], [-3.274, 6.945, 8.716], [-0.0, 2.315, 8.716], [-3.274, 2.315, 8.716], [-9.822, 9.26, 8.716], [-6.548, 4.63, 8.716], [-6.548, 9.26, 8.716], [-3.274, 4.63, 8.716], [0.0, 0.0, 8.716], [0.0, 4.63, 8.716], [-8.185, 9.258, 10.392], [-4.911, 4.629, 10.391], [-4.911, 9.259, 10.396], [-1.632, 4.628, 10.395], [-11.464, 9.26, 10.395], [1.636, 4.629, 10.405], [-8.188, 11.575, 10.373], [-4.91, 6.946, 10.372], [-8.186, 6.942, 10.371], [-1.636, 6.945, 10.372], [1.635, 2.318, 10.376], [-1.637, 2.312, 10.376], [-9.823, 11.578, 11.984], [-6.548, 6.944, 11.974], [-6.556, 11.569, 11.98], [-3.266, 6.949, 11.978], [-0.0, 2.313, 11.986], [-0.001, 6.94, 11.984], [-9.825, 9.259, 11.866], [-6.543, 4.632, 11.875], [-6.555, 9.259, 11.876], [-3.273, 4.633, 11.866], [0.003, 0.001, 11.886], [-0.006, 4.631, 11.888], [1.636, 6.927, 13.48], [4.915, 6.964, 13.481], [-1.628, 6.966, 13.5], [0.078, 9.277, 14.935], [-3.267, 9.404, 15.061], [-1.62, 11.598, 13.466], [-4.928, 11.559, 13.464], [-3.279, 13.735, 15.079], [-8.197, 11.56, 13.5], [-6.615, 13.871, 14.938], [0.082, 4.503, 15.186], [1.448, 7.065, 16.917], [-1.431, 8.836, 17.376], [1.578, 10.429, 17.237], [-5.146, 11.193, 16.9], [-1.362, 11.933, 16.897], [-8.12, 12.688, 17.229], [-5.128, 14.28, 17.391], [3.208, 4.755, 15.178], [-7.986, 16.062, 16.912], [0.328, 5.539, 19.744], [3.275, 6.928, 19.744], [-2.291, 7.391, 19.744], [0.656, 8.78, 19.744], [-4.91, 9.243, 19.744], [-1.964, 10.632, 19.744], [-7.53, 11.095, 19.744], [-4.583, 12.484, 19.744], [-10.149, 12.947, 19.744], [-7.202, 14.336, 19.744], [-0.436, 7.236, 22.306], [2.511, 8.625, 22.306], [-3.055, 9.088, 22.306], [-0.108, 10.478, 22.306], [-5.674, 10.94, 22.306], [-2.728, 12.33, 22.306], [-8.294, 12.793, 22.306], [-5.347, 14.182, 22.306], [2.184, 5.384, 22.306], [-7.966, 16.034, 22.306]]}, "structure_relaxed_by_DFT": {"cell_angstrom": [[3.274, 4.63, 0.0], [-13.096, 9.26, 0.0], [0.0, 0.0, 27.806]], "elements": ["C", "C", "C", "C", "C", "C", "Hf", "Hf", "Hf", "Hf", "Hf", "Hf", "C", "C", "C", "C", "C", "C", "Hf", "Hf", "Hf", "Hf", "Hf", "Hf", "C", "C", "C", "C", "C", "C", "Hf", "Hf", "Hf", "Hf", "Hf", "Hf", "C", "C", "C", "C", "C", "C", "Hf", "Hf", "Hf", "Hf", "Hf", "Hf", "C", "C", "C", "C", "C", "C", "Hf", "Hf", "Hf", "Hf", "Hf", "Hf", "Mg", "Mg", "Mg", "Mg", "Mg", "Mg", "Mg", "Mg", "Mg", "Mg", "Mg", "Mg", "Mg", "Mg", "Mg", "Mg", "Mg", "Mg", "Mg", "Mg", "Mg", "Mg", "Mg", "Mg", "Mg", "Mg", "Mg", "Mg", "Mg", "Mg", "Mg", "Mg", "Mg", "Mg", "Mg", "Mg", "Mg", "Mg", "Mg", "Mg"], "positions_angstrom": [[-9.822, 11.575, 5.5], [-6.548, 6.945, 5.5], [-6.548, 11.575, 5.5], [-3.274, 6.945, 5.5], [0.0, 2.315, 5.5], [0.0, 6.945, 5.5], [-9.822, 9.261, 5.58], [-6.548, 4.631, 5.58], [-6.548, 9.261, 5.58], [-3.274, 4.631, 5.58], [-0.0, 0.001, 5.58], [-0.0, 4.631, 5.58], [-8.186, 9.261, 7.022], [-4.912, 4.631, 7.022], [-4.912, 9.261, 7.022], [-1.638, 4.631, 7.022], [-11.46, 9.261, 7.022], [1.637, 4.631, 7.022], [-8.185, 11.576, 7.056], [-4.911, 6.946, 7.056], [-8.185, 6.946, 7.056], [-1.637, 6.946, 7.056], [1.637, 2.316, 7.056], [-1.637, 2.316, 7.056], [-9.822, 11.576, 8.716], [-6.548, 6.945, 8.716], [-9.822, 6.945, 8.716], [-3.274, 6.945, 8.716], [0.0, 2.315, 8.716], [-3.274, 2.315, 8.716], [-9.822, 9.26, 8.716], [-6.548, 4.63, 8.716], [-6.548, 9.26, 8.716], [-3.274, 4.63, 8.716], [0.0, 0.0, 8.716], [0.0, 4.63, 8.716], [-8.184, 9.26, 10.385], [-4.912, 4.631, 10.386], [-4.911, 9.261, 10.388], [-1.634, 4.629, 10.39], [-11.462, 9.262, 10.389], [1.637, 4.63, 10.399], [-8.185, 11.576, 10.344], [-4.911, 6.949, 10.343], [-8.185, 6.942, 10.343], [-1.636, 6.945, 10.344], [1.638, 2.318, 10.348], [-1.637, 2.312, 10.348], [-9.82, 11.585, 12.003], [-6.549, 6.946, 11.995], [-6.556, 11.57, 11.996], [-3.268, 6.95, 11.998], [0.0, 2.315, 12.009], [-0.003, 6.936, 12.004], [-9.822, 9.258, 11.857], [-6.545, 4.632, 11.868], [-6.553, 9.259, 11.868], [-3.275, 4.633, 11.857], [0.006, 0.0, 11.881], [-0.006, 4.63, 11.88], [1.631, 6.932, 13.48], [4.917, 6.958, 13.48], [-1.635, 6.955, 13.496], [0.068, 9.259, 14.946], [-3.3, 9.419, 15.094], [-1.626, 11.598, 13.469], [-4.929, 11.552, 13.468], [-3.274, 13.73, 15.095], [-8.191, 11.566, 13.494], [-6.632, 13.886, 14.944], [0.09, 4.493, 15.231], [1.43, 7.09, 16.927], [-1.441, 8.857, 17.379], [1.542, 10.454, 17.212], [-5.167, 11.185, 16.918], [-1.421, 11.945, 16.912], [-8.108, 12.67, 17.209], [-5.138, 14.268, 17.388], [3.185, 4.762, 15.229], [-7.977, 16.048, 16.927], [0.335, 5.54, 19.733], [3.282, 6.929, 19.733], [-2.284, 7.392, 19.733], [0.662, 8.781, 19.733], [-4.903, 9.244, 19.733], [-1.957, 10.633, 19.733], [-7.523, 11.096, 19.733], [-4.576, 12.485, 19.733], [-10.142, 12.948, 19.733], [-7.195, 14.337, 19.733], [-0.429, 7.238, 22.295], [2.518, 8.627, 22.295], [-3.048, 9.09, 22.295], [-0.101, 10.479, 22.295], [-5.667, 10.942, 22.295], [-2.721, 12.331, 22.295], [-8.287, 12.794, 22.295], [-5.34, 14.183, 22.295], [2.19, 5.386, 22.295], [-7.959, 16.035, 22.295]]}, "work_of_adhesion_is_capped": "The calculated work to part is larger than the metal's own work of cohesion, so the work of adhesion is the latter. The work to part is the interface's, and a margin of under about 0.1 J/m² doesn't settle which would break first.", "notes_on_the_results": {"warnings": ["The first layer's atoms have moved sideways against one another by 1.2 Å in rms, so that layer has turned or rearranged under the rest of the film, and the results are for that structure.", "The film lies on a reconstruction that, when bare, is 0.21 J/m² above the other. The work to part assumes that the face has time to rebuild as it's bared, and would be 3.04 J/m² if it hadn't. A film that is laid cold may stay on the lower reconstruction, where it takes 2.14 J/m² to part.", "The lowest reconstruction that was found lies 0.05 J/m² below the bare slab to which the work to part is counted, but doesn't fit this cell. So the work may be up to that much too high. The searches were short, so there may be lower ones.", "In every placing that PET-MAD tried, some atom left its layer, so this interface is not abrupt."], "why_null": "work_to_part_by_PET_MAD_J_per_m2 and given_back_as_sides_relax_J_per_m2 weren't calculated for the slabs that give the work to part."}, "run_times": ["search of a film's placings with PET-MAD (100 atoms): 157 s on 16 vCPUs (AMD EPYC).", "r²SCAN+rVV10 relaxation of a slab, 5 runs (40 to 100 atoms): 34 to 597 s each on 16 vCPUs (AMD EPYC, Intel Xeon).", "r²SCAN+rVV10 single point of a bare slab, 2 runs (60 atoms): 40 to 62 s each on 16 vCPUs (Intel Xeon).", "r²SCAN+rVV10 single point of a bare film in the DFT code, 2 runs (40 atoms): 15 to 20 s each on 16 vCPUs (AMD EPYC, Intel Xeon).", "r²SCAN+rVV10 single point of a joined cell, 2 runs (100 atoms): 71 to 98 s each on 16 vCPUs (AMD EPYC, Intel Xeon).", "search of a film's placings with PET-MAD (100 atoms): 76 s on 16 vCPUs (AMD EPYC).", "r²SCAN+rVV10 relaxation of a joined cell (100 atoms): 99 s on 16 vCPUs (AMD EPYC).", "r²SCAN+rVV10 relaxation of a bare slab, 2 runs (60 atoms): 55 to 611 s each on 16 vCPUs (AMD EPYC).", "r²SCAN+rVV10 relaxation of a bare film in the DFT code, 2 runs (40 atoms): 28 to 208 s each on 16 vCPUs (AMD EPYC)."]}